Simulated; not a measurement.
{"formula": "ZrTe", "space_group": "P-6m2", "property": "electric field gradients and quadrupole couplings", "method": {"name": "r²SCAN", "program": "dft", "known_error": "In our tests on 74 crystals, 83 quadrupole couplings of various elements lay typically 10% from the measured ones, and within 25% four times in five, though small ones can be far off."}, "notes": ["The gradients are for atoms at rest. Vzz is the tensor's principal value of largest size. A coupling is the size of eQVzz/h, for the isotope's tabulated quadrupole moment Q (Stone, IAEA, INDC(NDS)-0833, 2021).", "Spin–orbit coupling is left out, which can move the gradients at and beside Te. In our tests it moved some heavy elements' by next to nothing, and Bi's in Bi₂Se₃ by over half."], "caution": "Some of these results are doubtful; see the notes after them.", "structure": {"cell": {"a": 3.806, "c": 3.869}, "sites": [["Zr", "1a", 0, 0, 0], ["Te", "1d", "1/3", "2/3", 0.5]], "relaxed_in": "r²SCAN", "starting_structure": "a measured one from the Crystallography Open Database"}, "values": {"sites": {"Zr": {"Vzz_1e21_V_per_m2": 1.2, "asymmetry": 0.0, "Vzz_axis": "along c", "isotope": "91Zr", "quadrupole_coupling_size_MHz": 5.12, "highest_NQR_line_MHz": 1.53}, "Te": {"Vzz_1e21_V_per_m2": 3.02, "asymmetry": 0.0}}}, "ground_state": {"method": "r²SCAN", "program": "dft", "energy_above_hull_meV_per_atom": 0, "magnetic_order": "none"}, "notes_on_the_results": {"notes": ["At Te, a coarser mesh of k-points may change the gradient by up to a quarter, or by 0.04 × 10²¹ V/m² where it is small.", "The remaining notes are on the crystal's structure and ground state.", "The ground state's bands, in r²SCAN, touch or overlap only slightly, and that functional can close a real gap."]}, "run_times": {"this_property": ["r²SCAN single point with electric field gradients, 2 runs (2 atoms): 17 s (10,164 k-points) and 25 s (29×29×29 k-mesh) on 4 vCPUs (AMD EPYC)."]}}